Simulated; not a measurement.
{"formula": "La2Cu6P3", "space_group": "P-62m", "property": "plasma frequency and Fermi velocity", "method": {"name": "r²SCAN", "program": "The DFT code and BoltzTraP2 26.3.1", "known_error": "In our tests on 28 metals, its plasma frequencies missed the measured ones by 13% in the median and were mostly too high, most of all in the magnets Fe and FeSn, at 1.7 and 2.6 times the measured."}, "notes": ["BoltzTraP2 interpolated the bands from 108 irreducible k-points. The sums over the Fermi surface are at 300 K, without spin–orbit coupling. The plasma frequency is Drude's, unscreened. All electrons are taken to have one mean free path λ, which isn't calculated. Correlations that make electrons heavier are left out."], "values": {"plasma_frequency_eV": 3.22, "rms_fermi_velocity_1e5_m_per_s": 3.79, "resistivity_times_mean_free_path_1e-16_ohm_m2": 19.4, "lowest_plasma_frequency_eV": 3.04, "highest_plasma_frequency_eV": 3.55, "resistivity_times_mean_free_path_along_best_axis_1e-16_ohm_m2": 15.0, "resistivity_times_mean_free_path_along_worst_axis_1e-16_ohm_m2": 22.8}, "structure": {"cell": {"a": 7.225, "c": 3.995}, "sites": [["La", "2c", "1/3", "2/3", 0], ["Cu", "3f", 0.1939, 0, 0], ["Cu", "3g", 0.7204, 0, 0.5], ["P", "3g", 0.3613, 0, 0.5]], "relaxed_in": "r²SCAN", "starting_structure": "a calculated one from the Alexandria database"}, "ground_state": {"method": "r²SCAN", "program": "dft", "energy_above_hull_meV_per_atom": 60, "magnetic_order": "none"}, "notes_on_the_results": {"notes": ["The plasma frequency is 3.04 eV in the ab plane and 3.55 along c, with a root mean square of 3.22. On their own k-mesh, these sums have 0.45 states per eV and atom at the Fermi level.", "The resistivity times λ is 22.8 × 10⁻¹⁶ Ω m² in the ab plane and 15.0 along c, with a harmonic mean of 19.4."]}, "run_times": {"this_property": ["r²SCAN single point with band energies (11 atoms, 360 k-points, bands at 56 k-points): 36 s on 4 vCPUs (AMD EPYC).", "r²SCAN single point with band energies, 2 runs (11 atoms, 360 k-points): 14 s (bands at 108 k-points) and 34 s (bands at 320 k-points) on 16 vCPUs (AMD EPYC).", "BoltzTraP2, band interpolation and Boltzmann transport, 2 runs (11 atoms, 3 bands): 4 s (56 irreducible k-points) and 5 s (108 irreducible k-points) on 4 vCPUs (AMD EPYC).", "Together these used 16 vCPU-minutes."]}}